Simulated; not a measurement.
{"formula": "BaPd6Sn4", "space_group": "P-6m2", "property": "optical response and colour of a metal", "method": {"name": "r²SCAN", "program": "dft", "known_error": "In our tests on 21 metals, its reflectance near 633 nm missed the measured one by 4 percentage points in the median, but by 19 to 28 in copper, TiN and AuAl₂, and in an earlier test by 38 in VN."}, "notes": ["The spectrum is that of independent particles, without local fields or spin–orbit coupling. The free electrons' damping isn't calculated, but taken as 0.1 eV. The transitions between bands are smeared by 0.1 eV, and their lifetimes, which would smooth peaks and dips, are left out.", "A reflectance is a flat surface's at normal incidence, and the colour is that of its mirror reflection in daylight. They and ε are means over polarisations. The film is free-standing and has that mean ε, and the sunlight is AM1.5G. The sphere is far smaller than the wavelength, and a value for a range is a mean over photon energy.", "The lowest plasmon is taken as the first energy at which ε₁ rises through zero with an ε₂ under 2, or under 5 if that zero is sharp. The strongest peak of energy loss can lie far higher. Over 8 eV ε₁ often grazes zero, so the plasmon can be many eV wide, and another zero could have counted. Its energy hasn't been tested against measurement."], "structure": {"cell": {"a": 7.642, "c": 4.381}, "sites": [["Ba", "1a", 0, 0, 0], ["Pd", "3j", 0.5382, 0.4618, 0], ["Pd", "3k", 0.2075, 0.7925, 0.5], ["Sn", "1c", "1/3", "2/3", 0], ["Sn", "3k", 0.8019, 0.1981, 0.5]], "relaxed_in": "r²SCAN", "starting_structure": "a calculated one from the Alexandria database"}, "values": {"unscreened_plasma_energy_of_free_electrons_eV": 3.69, "least_unscreened_plasma_energy_over_polarisations_eV": 3.04, "polarisation_of_plasmon_and_onset": "along c", "lowest_plasmon_eV": 12.31, "interband_onset_eV": null, "reflectance_percent": {"450 nm": 49, "550 nm": 48, "633 nm": 50, "650 nm": 52}, "permittivity_at_633_nm": {"ε1": -2.3, "ε2": 12}, "interband_ε2": {"0.5 eV": 83, "0.75 eV": 57, "1 eV": 43, "1.25 eV": 25, "1.5 eV": 14, "2 eV": 12, "3 eV": 9.6, "5 eV": 6.5}, "plasmonic_quality_−ε1/ε2_at_633_nm": 0.19, "colour_CIELAB": {"L*": 75, "a*": 0, "b*": -1, "C*": 1}, "sunlight_absorbed_by_an_opaque_piece_percent": 39, "daylight_through_a_10_nm_film_percent": 32, "width_of_hyperbolic_range_eV": 0.0, "absorption_of_a_small_sphere_in_water_um2_per_um3": {"400 to 700 nm": 22, "700 to 1350 nm": 6.3}, "mean_interband_ε2_from_800_to_2500_nm": 42}, "ground_state": {"method": "r²SCAN", "program": "dft", "energy_above_hull_meV_per_atom": 27, "magnetic_order": "none"}, "notes_on_the_results": {"notes": ["The free electrons' plasma energy is 3.69 eV (3.0 across c and 4.7 along c). The plasmon is given for light polarised along c, where the crystal conducts best. That polarisation's ε₁ first rises through zero at 2.17 eV, but with an ε₂ of 8.6 that is too damped to count as a plasmon. The lowest zero that is sharp, or has little loss, is the plasmon at 12.31 eV.", "For light polarised along c, the ε₂ of the transitions between bands is already over 1 at 0.3 eV, the lowest energy that is looked at, so no onset is given. A clear window, in which it stays under 1 just above the plasmon, is looked for only where the plasmon lies under 5 eV.", "At 633 nm, depending on the polarisation, it reflects 49% across c and 52% along c, a contrast of 3 points.", "The absorption of a small sphere of it in water has no strong, clear peak between 0.5 and 5 eV, but rises to 67 μm² per μm³ by 5 eV. The sphere's plasmon needs ε₁ near −3.5 and a small ε₂.", "From 2.17 eV to 3.26 eV, ε₁ is negative for one polarisation and positive for another, and that is the widest of several such stretches. But to count as hyperbolic it has to be larger in size than ε₂ in both, and no such range is 0.05 eV wide. Within that stretch it comes nearest at 2.40 eV, where ε is −4.0 + 14i across c and 2.6 + 11i along c."]}, "run_times": {"this_property": ["r²SCAN single point with independent-particle optics (11 atoms, 360 k-points, 190 bands, k·p interpolation between the k-points): 2.9 min on 4 vCPUs (AMD EPYC)."]}}